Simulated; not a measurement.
{"formula": "TiPtSi", "space_group": "F-43m", "property": "dielectric response", "method": {"name": "r²SCAN perturbation theory, at 0 K", "program": "dft"}, "notes": ["In our tests on crystals that have gaps under 1.5 eV and no Pb or Bi, the electronic permittivity was up to 40% off.", "The indices and the reflectance, at normal incidence, hold well below the gap and above the vibrations, and the polarisability is by Clausius and Mossotti's relation.", "The listed frequencies are harmonic, at Γ and transverse, with each degenerate set given once. Stability away from Γ wasn't calculated.", "The static permittivity is for a cell that keeps its shape, so it leaves out any part from a piezoelectric strain.", "The values leave out spin–orbit coupling.", "The remaining notes are on the crystal's structure and ground state.", "In an intermetallic compound, boride, carbide or silicide of a transition metal, the gap in r²SCAN can be too wide as well as too narrow.", "With spin–orbit coupling a gap in r²SCAN is usually too narrow, so it needn't be nearer the real one than the gap without."], "caution": "Some of these results are doubtful; see the notes after them.", "structure": {"cell": {"a": 5.868}, "sites": [["Ti", "4a", 0, 0, 0], ["Pt", "4c", 0.25, 0.25, 0.25], ["Si", "4b", 0.5, 0.5, 0.5]], "relaxed_in": "r²SCAN", "starting_structure": "a calculated one from the Alexandria database"}, "values": {"static_permittivity": 21.5, "electronic_permittivity": 16.3, "ionic_permittivity": 5.26, "refractive_index": 4.03, "principal_refractive_indices": [4.033, 4.033, 4.033], "birefringence": 0.0, "reflectance_below_the_gap": 0.363, "electronic_polarisability_Å3_per_formula_unit": 10.1, "static_permittivity_tensor": [[21.5, 0, 0], [0, 21.5, 0], [0, 0, 21.5]], "electronic_permittivity_tensor": [[16.3, 0, 0], [0, 16.3, 0], [0, 0, 16.3]], "born_charges_e": [{"site": "Ti", "mean": 2.89}, {"site": "Pt", "mean": -4.39}, {"site": "Si", "mean": 1.5}], "infrared_active_frequencies_cm-1": [256, 294], "permittivity_that_each_adds": [5.26, 0.0], "other_optical_frequencies_cm-1": [], "highest_polar_longitudinal_frequency_cm-1": 295}, "ground_state": {"method": "r²SCAN", "program": "dft", "energy_above_hull_meV_per_atom": 12, "magnetic_order": "none"}, "notes_on_the_results": {"notes": ["The k-mesh may be coarse for the vibrations. It wasn't refined further, since a small error in their forces would change the static permittivity by under 4%.", "Of the 5.26 that the ions add to the mean permittivity, 5.26 comes from the vibration at 256 cm⁻¹ (kinetic energy 51% Ti, 28% Pt and 21% Si). The polar vibrations' mean frequency, weighted by what each adds and taken over inverse squares, is 256 cm⁻¹.", "The lowest optical vibration's kinetic energy is 51% Ti, 28% Pt and 21% Si, and the highest one's 69% Si and 31% Ti.", "The remaining notes are on the crystal's structure and ground state.", "The crystal lies 12 meV per atom above another structure of this formula, one from the Materials Project in space group Pnma."], "on_the_method": {"known_error": "In our tests against measurements, in r²SCAN, electronic permittivities over 5, in transition metals' compounds, were typically 16% too high (12 crystals), and static ones from 20 to 40 were 16% off (20, mostly measured at room temperature)."}}, "run_times": {"this_property": ["r²SCAN DFPT Γ-point phonons, permittivity and Born charges with their ground state (3 atoms, 7×7×7 k-mesh, further k-points of its own for the field's response): 24 s on 4 vCPUs (Intel Xeon)."]}}